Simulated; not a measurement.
{"material": "P2₁3 CoSi(100) on Fm-3m ScSb(100)", "family": "joints between two conductors", "design": {"substrate": "ScSb", "film": "CoSi", "fit": 1}, "method": "One abrupt interface between two stoichiometric slabs in vacuum, at 0 K, with the film strained to the substrate. Indices are on the axes of each space group's standard setting. Each crystal was relaxed beforehand in r²SCAN+rVV10 in VASP. The learned potential PET-MAD ranked its faces and endings, and with D3 chose the arrangement, and but for magnetic metals and some other magnets set the film's thinning and inner displacements and each slab's far face, which DFT holds as they are. r²SCAN+rVV10 in our DFT code (PAW, 480 eV, dipole correction) relaxed up to 6 Å on each side of the interface, and the same atoms of each slab alone, for up to three pairs of endings. The values are those of the pair with the highest work of separation less the cost of its two cuts, which is the potential's less what the bare slabs gain in DFT.", "check_against_measurements": {"summary": "The works were compared with published values for 30 pairs. The 6 pairs of solid elements, whose values rest on estimated surface energies, were 0.27 J/m² off (root mean square), but the 24 of a metal on a carbide, nitride or boride, mostly measured as liquid drops and then raised by 28% (the median by which the solid metals' calculated surface energies exceed their liquids' measured surface tensions), were 1.3 J/m² too high on average, and their differences hardly beat predicting none (1.15 against 1.26 J/m²). The work functions of 41 faces, nearly all of elements, were 0.31 eV off, and 0.11 eV too low on average. Works between other compounds, and the distance, are unchecked. About a fifth of the library was added after this comparison: most of its magnets, ordered alloys and semimetals, every crystal of over 24 atoms, and those with Pr, Nd or a noble gas.", "properties": {"work of separation": {"bar": "missed, with an error in a change of 1.18 J/m², against a bar of 0.45 and 1.44 for predicting no change", "least_change_taken_as_resolved": "1.45 J/m²"}, "contact potential": {"bar": "missed, with an error in a change of 0.41 eV, against a bar of 0.30 and 0.82 for predicting no change", "least_change_taken_as_resolved": "0.45 eV"}}}, "warnings": ["Nothing tests how far the two crystals would react in time, or whether this interface could be grown. Other faces, endings or oxygen contents can give very different values."], "substrate": {"formula": "ScSb", "space_group": "Fm-3m", "lattice_lengths_A": [5.872, 5.872, 5.872], "face": "(100)", "cells_in_the_ending": 1, "outer_planes_before_relaxing": "ScSb, ScSb at 2.9 Å", "on_the_relaxed_bare_face": "each element's outermost atom lies at a depth of 0.0 Å for Sb and 0.3 Å for Sc", "bare_work_function_eV": 4.3}, "film": {"formula": "CoSi", "space_group": "P2_13", "lattice_lengths_A": [4.376, 4.376, 4.376], "face": "(100)", "cells_in_the_ending": 1, "outer_planes_before_relaxing": "CoSi, CoSi at 0.9 Å, CoSi at 2.2 Å", "on_the_relaxed_bare_face": "each element's outermost atom lies at a depth of 0.0 Å for Si and 0.0 Å for Co", "note": "The lattice lengths are the unstrained crystal's, and the bare levels the strained film's.", "bare_work_function_eV": 4.61}, "fit": "8 cells of CoSi(100) on 9 of ScSb(100), with [01-1] along [011], in 155.1 Å² and 264 atoms; the film is strained by +0.6% and +0.6% in the plane and −0.2% along its normal", "values": {"work_of_separation_J_per_m2": 1.68, "shortest_distance_across_A": 2.33, "contact_potential_eV": 0.32}, "standard_errors": {}, "definitions": {"work_of_separation_J_per_m2": "The energy to part the interface into two relaxed slabs, with the film still strained.", "shortest_distance_across_A": "The shortest distance between an atom of the substrate and one of the film.", "contact_potential_eV": "The film's work function less the substrate's, on the bare faces that join."}, "search": ["the learned potential PET-MAD, with D3's dispersion, relaxed 32 placings, and has a work of separation of 1.89 J/m² for this one", "ScSb ends, before relaxing and in one cell of its face, in ScSb, ScSb at 2.9 Å", "CoSi ends, before relaxing and in one cell of its face, in CoSi, CoSi at 0.9 Å, CoSi at 2.2 Å", "CoSi is chiral, and the search may have laid it in either hand"], "other_endings": [], "bonding": "shortest distance across 2.33 Å (Co–Sc, the film's atom first); contacts within 1.17 times their covalent radii and 0.7 Å of both atoms' shortest: Co–Sc 7.1 per nm² at 2.33–3.08 Å, Co–Sb 7.1 per nm² at 2.47–3.03 Å, Si–Sb 2.6 per nm² at 2.58–2.73 Å, Si–Sc 7.7 per nm² at 2.69–3.28 Å", "structure": {"cell_A": [[12.456, 0.0, 0.0], [0.0, 12.456, 0.0], [0.0, 0.0, 35.84]], "symbols": "Sc Sb Sc Sb Sc Sb Sc Sb Sc Sb Sc Sb Sc Sb Sc Sb Sc Sb Sc Sb Sc Sb Sc Sb Sc Sb Sc Sb Sc Sb Sc Sb Sc Sb Sc Sb Sc Sb Sc Sb Sc Sb Sc Sb Sc Sb Sc Sb Sc Sb Sc Sb Sc Sb Sc Sb Sc Sb Sc Sb Sc Sb Sc Sb Sc Sb Sc Sb Sc Sb Sc Sb Co Si Si Co Co Si Si Co Co Si Si Co Co Si Si Co Co Si Si Co Co Si Si Co Co Si Si Co Co Si Si Co Co Si Si Co Co Si Si Co Co Si Si Co Co Si Si Co Co Si Si Co Co Si Si Co Co Si Si Co Co Si Si Co Co Si Si Co Co Si Si Co Co Si Si Co Co Si Si Co Co Si Si Co Co Si Si Co Co Si Si Co Co Si Si Co Co Si Si Co Co Si Si Co Co Si Si Co Co Si Si Co Co Si Si Co Co Si Si Co Co Si Si Co Co Si Si Co Co Si Si Co Co Si Si Co Co Si Si Co Co Si Si Co Co Si Si Co Co Si Si Co Co Si Si Co Co Si Si Co Co Si Si Co Co Si Si Co Co Si Si Co Co Si Si Co Co Si Si Co Co Si Si Co Co Si Si Co Co Si Si Co", "substrate_atoms": 72, "positions_from_the_learned_potential_A": [[2.07, 2.08, 6.8], [12.46, 0.01, 6.5], [0.0, 0.0, 9.54], [2.08, 2.08, 9.63], [2.09, 2.09, 12.58], [0.01, 0.03, 12.58], [12.33, 12.42, 15.64], [2.06, 2.0, 15.77], [2.07, 6.24, 6.8], [12.46, 4.16, 6.5], [0.0, 4.15, 9.54], [2.08, 6.23, 9.63], [2.1, 6.2, 12.45], [12.44, 4.15, 12.46], [12.41, 4.23, 15.31], [1.94, 6.31, 15.24], [2.07, 10.39, 6.8], [12.46, 8.31, 6.5], [0.0, 8.31, 9.54], [2.08, 10.38, 9.63], [2.04, 10.41, 12.48], [0.02, 8.3, 12.48], [12.4, 8.34, 15.4], [2.08, 10.53, 15.39], [6.23, 2.08, 6.8], [4.15, 0.01, 6.5], [4.15, 0.0, 9.54], [6.23, 2.08, 9.63], [6.23, 2.09, 12.55], [4.16, 0.0, 12.44], [4.25, 0.01, 15.25], [6.14, 2.21, 15.5], [6.23, 6.24, 6.8], [4.15, 4.16, 6.5], [4.15, 4.15, 9.54], [6.23, 6.23, 9.63], [6.23, 6.23, 12.58], [4.16, 4.15, 12.62], [3.99, 4.31, 15.67], [6.3, 6.16, 15.66], [6.23, 10.39, 6.8], [4.15, 8.31, 6.5], [4.15, 8.31, 9.54], [6.23, 10.38, 9.63], [6.25, 10.35, 12.52], [4.15, 8.32, 12.47], [4.01, 8.29, 15.34], [6.09, 10.26, 15.46], [10.38, 2.08, 6.8], [8.3, 0.01, 6.5], [8.3, 0.0, 9.54], [10.38, 2.08, 9.63], [10.4, 2.05, 12.5], [8.31, 12.44, 12.6], [8.22, 0.01, 15.59], [10.44, 2.12, 15.43], [10.38, 6.24, 6.8], [8.3, 4.16, 6.5], [8.3, 4.15, 9.54], [10.38, 6.23, 9.63], [10.36, 6.28, 12.47], [8.32, 4.15, 12.44], [8.36, 4.04, 15.27], [10.25, 6.19, 15.36], [10.38, 10.39, 6.8], [8.3, 8.31, 6.5], [8.3, 8.31, 9.54], [10.38, 10.38, 9.63], [10.42, 10.36, 12.53], [8.29, 8.31, 12.57], [8.29, 8.34, 15.64], [10.36, 10.34, 15.45], [2.89, 10.09, 29.27], [1.89, 7.96, 29.34], [4.49, 8.58, 28.7], [0.39, 9.5, 28.47], [2.62, 8.56, 27.2], [0.41, 7.6, 27.21], [1.0, 10.14, 26.4], [1.96, 6.12, 26.32], [2.87, 10.14, 25.07], [1.97, 7.99, 25.03], [4.5, 8.58, 24.23], [0.42, 9.47, 24.17], [2.64, 8.57, 22.9], [0.42, 7.6, 22.86], [1.0, 10.13, 22.05], [1.97, 6.12, 21.99], [2.86, 10.14, 20.76], [1.96, 7.99, 20.68], [4.52, 8.59, 19.87], [0.41, 9.47, 19.85], [2.62, 8.62, 18.6], [0.44, 7.62, 18.39], [1.0, 10.13, 17.73], [2.06, 6.07, 17.71], [9.12, 10.09, 29.27], [8.12, 7.96, 29.34], [10.71, 8.58, 28.7], [6.62, 9.5, 28.47], [8.85, 8.56, 27.2], [6.64, 7.6, 27.21], [7.23, 10.14, 26.4], [8.19, 6.12, 26.32], [9.1, 10.14, 25.07], [8.2, 7.99, 25.03], [10.73, 8.58, 24.23], [6.64, 9.47, 24.17], [8.87, 8.57, 22.9], [6.65, 7.6, 22.86], [7.23, 10.12, 22.06], [8.2, 6.12, 21.98], [9.11, 10.12, 20.77], [8.2, 7.98, 20.67], [10.72, 8.6, 19.88], [6.66, 9.47, 19.88], [8.84, 8.59, 18.55], [6.69, 7.64, 18.41], [7.37, 10.25, 17.79], [8.22, 6.09, 17.56], [12.24, 6.98, 29.27], [11.23, 4.84, 29.34], [1.37, 5.46, 28.7], [9.73, 6.39, 28.47], [11.97, 5.44, 27.2], [9.75, 4.48, 27.21], [10.34, 7.02, 26.4], [11.31, 3.01, 26.32], [12.21, 7.02, 25.07], [11.31, 4.88, 25.03], [1.39, 5.46, 24.23], [9.76, 6.35, 24.17], [11.98, 5.45, 22.9], [9.76, 4.49, 22.86], [10.34, 7.01, 22.04], [11.32, 3.01, 22.0], [12.2, 7.03, 20.74], [11.3, 4.88, 20.67], [1.39, 5.47, 19.86], [9.75, 6.36, 19.78], [11.96, 5.49, 18.59], [9.78, 4.49, 18.4], [10.45, 7.15, 17.74], [11.33, 2.97, 17.7], [2.89, 3.86, 29.27], [1.89, 1.73, 29.34], [4.49, 2.35, 28.7], [0.39, 3.28, 28.47], [2.62, 2.33, 27.2], [0.41, 1.37, 27.21], [1.0, 3.91, 26.4], [1.96, 12.35, 26.32], [2.87, 3.91, 25.07], [1.97, 1.77, 25.03], [4.5, 2.35, 24.23], [0.42, 3.24, 24.17], [2.64, 2.34, 22.9], [0.42, 1.37, 22.86], [1.0, 3.9, 22.04], [1.97, 12.35, 22.0], [2.87, 3.9, 20.74], [1.97, 1.75, 20.67], [4.49, 2.34, 19.88], [0.42, 3.23, 19.84], [2.61, 2.34, 18.53], [0.4, 1.36, 18.43], [1.04, 3.94, 17.78], [2.03, 12.32, 17.55], [6.01, 6.98, 29.27], [5.01, 4.84, 29.34], [7.6, 5.46, 28.7], [3.5, 6.39, 28.47], [5.74, 5.44, 27.2], [3.53, 4.48, 27.21], [4.12, 7.02, 26.4], [5.08, 3.01, 26.32], [5.98, 7.02, 25.07], [5.08, 4.88, 25.03], [7.61, 5.46, 24.23], [3.53, 6.35, 24.17], [5.75, 5.45, 22.9], [3.53, 4.49, 22.86], [4.12, 7.02, 22.04], [5.08, 3.01, 22.0], [5.99, 7.01, 20.74], [5.09, 4.87, 20.67], [7.63, 5.47, 19.83], [3.54, 6.36, 19.85], [5.75, 5.47, 18.55], [3.56, 4.48, 18.46], [4.21, 7.09, 17.79], [5.14, 2.97, 17.77], [9.12, 3.86, 29.27], [8.12, 1.73, 29.34], [10.71, 2.35, 28.7], [6.62, 3.28, 28.47], [8.85, 2.33, 27.2], [6.64, 1.37, 27.21], [7.23, 3.91, 26.4], [8.19, 12.35, 26.32], [9.1, 3.91, 25.07], [8.2, 1.77, 25.03], [10.73, 2.35, 24.23], [6.64, 3.24, 24.17], [8.87, 2.34, 22.9], [6.65, 1.37, 22.86], [7.23, 3.91, 22.05], [8.2, 12.35, 22.04], [9.09, 3.92, 20.74], [8.2, 1.75, 20.7], [10.74, 2.34, 19.88], [6.66, 3.24, 19.88], [8.87, 2.35, 18.64], [6.67, 1.38, 18.45], [7.28, 3.89, 17.78], [8.24, 12.36, 17.95], [12.24, 0.75, 29.27], [11.23, 11.07, 29.34], [1.37, 11.69, 28.7], [9.73, 0.16, 28.47], [11.97, 11.67, 27.2], [9.75, 10.71, 27.21], [10.34, 0.8, 26.4], [11.31, 9.24, 26.32], [12.21, 0.8, 25.07], [11.31, 11.11, 25.03], [1.39, 11.69, 24.23], [9.76, 0.13, 24.17], [11.98, 11.68, 22.9], [9.76, 10.71, 22.86], [10.36, 0.8, 22.07], [11.32, 9.23, 22.01], [12.23, 0.78, 20.75], [11.33, 11.09, 20.7], [1.41, 11.69, 19.85], [9.8, 0.13, 19.94], [12.0, 11.72, 18.57], [9.76, 10.75, 18.48], [10.34, 0.76, 17.76], [11.33, 9.29, 17.69], [6.01, 0.75, 29.27], [5.01, 11.07, 29.34], [7.6, 11.69, 28.7], [3.5, 0.16, 28.47], [5.74, 11.67, 27.2], [3.53, 10.71, 27.21], [4.12, 0.8, 26.4], [5.08, 9.24, 26.32], [5.98, 0.8, 25.07], [5.08, 11.11, 25.03], [7.61, 11.69, 24.23], [3.53, 0.13, 24.17], [5.75, 11.68, 22.9], [3.53, 10.71, 22.86], [4.11, 0.79, 22.06], [5.08, 9.22, 22.01], [5.97, 0.8, 20.78], [5.07, 11.1, 20.7], [7.59, 11.67, 19.99], [3.52, 0.11, 19.86], [5.74, 11.7, 18.64], [3.55, 10.72, 18.42], [4.22, 0.81, 17.82], [5.16, 9.24, 17.73]], "relaxed_positions_A": [[2.07, 2.08, 6.8], [12.46, 0.01, 6.5], [0.0, 0.0, 9.54], [2.08, 2.08, 9.63], [2.06, 2.08, 12.58], [-0.01, 0.02, 12.55], [12.33, 12.44, 15.61], [2.03, 2.02, 15.76], [2.07, 6.24, 6.8], [12.46, 4.16, 6.5], [0.0, 4.15, 9.54], [2.08, 6.23, 9.63], [2.07, 6.23, 12.46], [12.43, 4.15, 12.47], [12.43, 4.25, 15.35], [1.99, 6.28, 15.24], [2.07, 10.39, 6.8], [12.46, 8.31, 6.5], [0.0, 8.31, 9.54], [2.08, 10.38, 9.63], [2.03, 10.42, 12.48], [-0.01, 8.31, 12.5], [12.46, 8.28, 15.47], [2.09, 10.55, 15.4], [6.23, 2.08, 6.8], [4.15, 0.01, 6.5], [4.15, 0.0, 9.54], [6.23, 2.08, 9.63], [6.21, 2.1, 12.53], [4.14, 0.01, 12.47], [4.26, 0.04, 15.32], [6.18, 2.19, 15.48], [6.23, 6.24, 6.8], [4.15, 4.16, 6.5], [4.15, 4.15, 9.54], [6.23, 6.23, 9.63], [6.22, 6.23, 12.56], [4.14, 4.15, 12.57], [4.03, 4.28, 15.63], [6.26, 6.22, 15.65], [6.23, 10.39, 6.8], [4.15, 8.31, 6.5], [4.15, 8.31, 9.54], [6.23, 10.38, 9.63], [6.24, 10.36, 12.52], [4.14, 8.32, 12.47], [4.01, 8.31, 15.36], [6.1, 10.27, 15.45], [10.38, 2.08, 6.8], [8.3, 0.01, 6.5], [8.3, 0.0, 9.54], [10.38, 2.08, 9.63], [10.38, 2.05, 12.51], [8.29, 12.46, 12.57], [8.25, -0.03, 15.63], [10.42, 2.15, 15.44], [10.38, 6.24, 6.8], [8.3, 4.16, 6.5], [8.3, 4.15, 9.54], [10.38, 6.23, 9.63], [10.35, 6.27, 12.48], [8.3, 4.16, 12.43], [8.3, 4.08, 15.27], [10.23, 6.17, 15.39], [10.38, 10.39, 6.8], [8.3, 8.31, 6.5], [8.3, 8.31, 9.54], [10.38, 10.38, 9.63], [10.38, 10.37, 12.54], [8.28, 8.31, 12.55], [8.3, 8.36, 15.63], [10.42, 10.3, 15.46], [2.89, 10.09, 29.31], [1.89, 7.95, 29.38], [4.49, 8.57, 28.74], [0.39, 9.5, 28.51], [2.62, 8.55, 27.24], [0.41, 7.6, 27.25], [1.0, 10.14, 26.44], [1.96, 6.12, 26.36], [2.87, 10.14, 25.11], [1.97, 7.99, 25.07], [4.5, 8.57, 24.26], [0.42, 9.47, 24.21], [2.64, 8.57, 22.94], [0.42, 7.6, 22.9], [1.0, 10.13, 22.09], [1.97, 6.11, 22.03], [2.87, 10.14, 20.77], [1.97, 7.99, 20.7], [4.52, 8.6, 19.9], [0.41, 9.48, 19.86], [2.64, 8.61, 18.6], [0.46, 7.61, 18.41], [1.01, 10.12, 17.75], [2.09, 6.09, 17.7], [9.12, 10.09, 29.31], [8.12, 7.95, 29.38], [10.71, 8.57, 28.74], [6.62, 9.5, 28.51], [8.85, 8.55, 27.24], [6.64, 7.6, 27.25], [7.23, 10.14, 26.44], [8.19, 6.12, 26.36], [9.1, 10.14, 25.11], [8.2, 7.99, 25.07], [10.73, 8.57, 24.26], [6.64, 9.47, 24.21], [8.87, 8.57, 22.94], [6.65, 7.6, 22.9], [7.23, 10.11, 22.1], [8.21, 6.11, 22.02], [9.11, 10.12, 20.78], [8.21, 7.98, 20.69], [10.73, 8.59, 19.9], [6.66, 9.48, 19.89], [8.85, 8.58, 18.55], [6.71, 7.62, 18.42], [7.38, 10.24, 17.82], [8.23, 6.04, 17.47], [12.24, 6.98, 29.31], [11.23, 4.84, 29.38], [1.37, 5.46, 28.74], [9.73, 6.39, 28.51], [11.97, 5.44, 27.24], [9.75, 4.48, 27.25], [10.34, 7.02, 26.44], [11.31, 3.01, 26.36], [12.21, 7.02, 25.11], [11.31, 4.88, 25.07], [1.39, 5.46, 24.26], [9.76, 6.35, 24.21], [11.98, 5.45, 22.94], [9.76, 4.48, 22.9], [10.35, 7.01, 22.07], [11.32, 3.0, 22.04], [12.22, 7.03, 20.75], [11.31, 4.88, 20.69], [1.4, 5.47, 19.89], [9.75, 6.36, 19.8], [11.98, 5.48, 18.59], [9.79, 4.47, 18.4], [10.48, 7.15, 17.77], [11.37, 2.96, 17.73], [2.89, 3.86, 29.31], [1.89, 1.73, 29.38], [4.49, 2.35, 28.74], [0.39, 3.27, 28.51], [2.62, 2.33, 27.24], [0.41, 1.37, 27.25], [1.0, 3.91, 26.44], [1.96, 12.35, 26.36], [2.87, 3.91, 25.11], [1.97, 1.76, 25.07], [4.5, 2.35, 24.26], [0.42, 3.24, 24.21], [2.64, 2.34, 22.94], [0.42, 1.37, 22.9], [1.01, 3.9, 22.08], [1.97, 12.34, 22.04], [2.88, 3.9, 20.74], [1.98, 1.75, 20.7], [4.49, 2.35, 19.92], [0.42, 3.23, 19.86], [2.63, 2.33, 18.54], [0.43, 1.35, 18.45], [1.07, 3.93, 17.81], [2.08, 12.34, 17.48], [6.01, 6.98, 29.31], [5.01, 4.84, 29.38], [7.6, 5.46, 28.74], [3.5, 6.39, 28.51], [5.74, 5.44, 27.24], [3.53, 4.48, 27.25], [4.12, 7.02, 26.44], [5.08, 3.01, 26.36], [5.98, 7.02, 25.11], [5.08, 4.88, 25.07], [7.61, 5.46, 24.26], [3.53, 6.35, 24.21], [5.75, 5.45, 22.94], [3.53, 4.48, 22.9], [4.12, 7.01, 22.08], [5.09, 3.0, 22.04], [6.0, 7.01, 20.74], [5.1, 4.87, 20.69], [7.64, 5.47, 19.85], [3.54, 6.37, 19.85], [5.77, 5.47, 18.54], [3.58, 4.47, 18.44], [4.25, 7.09, 17.82], [5.17, 2.93, 17.77], [9.12, 3.86, 29.31], [8.12, 1.73, 29.38], [10.71, 2.35, 28.74], [6.62, 3.27, 28.51], [8.85, 2.33, 27.24], [6.64, 1.37, 27.25], [7.23, 3.91, 26.44], [8.19, 12.35, 26.36], [9.1, 3.91, 25.11], [8.2, 1.76, 25.07], [10.73, 2.35, 24.26], [6.64, 3.24, 24.21], [8.87, 2.34, 22.94], [6.65, 1.37, 22.9], [7.24, 3.91, 22.09], [8.21, 12.33, 22.08], [9.1, 3.92, 20.75], [8.2, 1.75, 20.74], [10.76, 2.34, 19.91], [6.65, 3.25, 19.89], [8.88, 2.33, 18.66], [6.68, 1.36, 18.49], [7.31, 3.86, 17.82], [8.28, 12.36, 17.96], [12.24, 0.75, 29.31], [11.23, 11.07, 29.38], [1.37, 11.69, 28.74], [9.73, 0.16, 28.51], [11.97, 11.67, 27.24], [9.75, 10.71, 27.25], [10.34, 0.79, 26.44], [11.31, 9.23, 26.36], [12.21, 0.79, 25.11], [11.31, 11.11, 25.07], [1.39, 11.69, 24.26], [9.76, 0.12, 24.21], [11.98, 11.68, 22.94], [9.76, 10.71, 22.9], [10.36, 0.8, 22.11], [11.32, 9.22, 22.04], [12.24, 0.78, 20.77], [11.33, 11.09, 20.72], [1.4, 11.69, 19.88], [9.8, 0.14, 19.96], [12.02, 11.71, 18.57], [9.77, 10.74, 18.49], [10.38, 0.78, 17.81], [11.34, 9.29, 17.71], [6.01, 0.75, 29.31], [5.01, 11.07, 29.38], [7.6, 11.69, 28.74], [3.5, 0.16, 28.51], [5.74, 11.67, 27.24], [3.53, 10.71, 27.25], [4.12, 0.79, 26.44], [5.08, 9.23, 26.36], [5.98, 0.79, 25.11], [5.08, 11.11, 25.07], [7.61, 11.69, 24.26], [3.53, 0.12, 24.21], [5.75, 11.68, 22.94], [3.53, 10.71, 22.9], [4.11, 0.79, 22.1], [5.09, 9.21, 22.05], [5.97, 0.79, 20.8], [5.07, 11.09, 20.73], [7.61, 11.68, 20.02], [3.5, 0.11, 19.88], [5.76, 11.69, 18.66], [3.56, 10.72, 18.43], [4.26, 0.8, 17.9], [5.19, 9.24, 17.75]], "largest_force_eV_per_A": 0.015}, "run_times": ["structure search with the learned potential PET-MAD and D3 (264 atoms): 398 s on 16 vCPUs (AMD EPYC).", "r²SCAN+rVV10 relaxation of a slab in our DFT code, 3 runs (72 to 264 atoms): 59 to 1,626 s each on 16 vCPUs (Intel Xeon).", "r²SCAN+rVV10 single point of a slab in our DFT code (264 atoms): 919 s on 60 vCPUs (Intel Xeon).", "r²SCAN+rVV10 single point of a slab in our DFT code, 2 runs (72 to 192 atoms): 42 to 505 s each on 16 vCPUs (AMD EPYC, Intel Xeon)."]}